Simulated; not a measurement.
{"material": "amorphous Zr₁O₁.₄₅N₀.₃₆ on 4H-SiC", "family": "amorphous insulators on GaN and silicon carbide", "design": {"channel": "4H-SiC", "host": "Zr", "guest": null, "share": 0.5, "nitrogen": 0.2}, "what": "one periodic stack of amorphous Zr₁O₁.₄₅N₀.₃₆ and 4H-SiC(0001), with two interfaces", "formula": "Zr34C120H24N14O59Si120", "method": "Quenched from the melt with the learned potential PET-MAD, and partly relaxed in r²SCAN with the channel's inner planes held. The barriers use this stack's line-up, HSE06 edges for the channel, and dielectric-dependent PBE0 edges for the vibrating glass. The channel is two mirrored halves, whose backs are capped with hydrogen and face each other across a gap.", "check_against_measurements": {"summary": "Barriers for holes were compared with 18 photoemission values from three groups, mostly of simple oxides on GaN. A change of insulator within one group's values was 0.63 eV off, against 1.03 eV for predicting no change, but among the metal oxides alone it was hardly better than predicting no change. Barriers for electrons failed the same check (1.6 eV off, no better than no change), and oxynitrides, the interface's own dipole and the other properties are unchecked.", "properties": {"barrier for holes": {"bar": "missed, with an error in a change of 0.63 eV, where 0.5 was allowed and predicting no change gives 1.03", "least_change_taken_as_resolved": "0.65 eV"}}, "failed": {"barrier for electrons": "an error in a change of 1.63 eV, against a bar of 0.50 and 1.60 for predicting no change"}}, "known_limit": "Against 12 measured cases on GaN and SiC, ten of this method's conduction edges were within about 0.8 eV, as often high as low. MgO's was about 3 eV too low, and that of an oxide of Al and Ti 1.5 eV too high. So a change in the barrier for electrons between insulators was no better than predicting none.", "caveats": ["By our own rule, a cell is partly crystallised if its cations' strongest Bragg peak is over half a perfect crystal's. Glassy ones have 0.15 to 0.4 of it, and some lie between.", "The hybrid's gaps of these glasses can miss those of real films by about 2 eV either way. Silica's is 9.9 eV against a measured 8.9 (Afanas'ev and Stesmans, 2000), and MgO's barriers on GaN are 2.3 eV for holes and 0.1 for electrons, against a measured 1.2 and 2.8 (Supardan and colleagues, 2019)."], "quench_ps": 13.8, "partly_crystallised": false, "strongest_bragg_peak_of_the_cations": 0.46, "barriers_ev": {"electrons": -0.061, "holes": 1.063}, "r2scan_gap_at_one_k_point_ev": 2.512, "largest_force_left_ev_angstrom": 0.113, "structure_from_learned_potential": {"lattice_angstrom": [[9.228, 5.328, 0.0], [-9.228, 5.328, 0.0], [0.0, 0.0, 44.195]], "sites_fractional": [["Si", 0.004, 0.5054, 0.6202], ["Si", 0.1691, 0.838, 0.6201], ["Si", 0.0018, 0.0006, 0.6222], ["Si", 0.1687, 0.3375, 0.6208], ["Si", 0.3386, 0.6742, 0.6185], ["Si", 0.3367, 0.1723, 0.6199], ["Si", 0.5038, 0.5056, 0.6184], ["Si", 0.6681, 0.8393, 0.6202], ["Si", 0.5013, 0.0031, 0.6219], ["Si", 0.6685, 0.3402, 0.6211], ["Si", 0.8348, 0.6701, 0.6191], ["Si", 0.8368, 0.1738, 0.6194], ["C", 0.1698, 0.6718, 0.6058], ["C", 0.3361, 0.0041, 0.6066], ["C", 0.1667, 0.1693, 0.607], ["C", 0.3348, 0.5035, 0.606], ["C", 0.5037, 0.8401, 0.6052], ["C", 0.5026, 0.338, 0.6054], ["C", 0.6694, 0.6728, 0.6055], ["C", 0.8368, 0.0043, 0.6068], ["C", 0.6668, 0.1709, 0.6071], ["C", 0.8361, 0.5034, 0.6061], ["C", 0.0022, 0.8364, 0.606], ["C", 0.004, 0.3386, 0.6059], ["Si", 0.1669, 0.6676, 0.5631], ["Si", 0.334, 0.0005, 0.5635], ["Si", 0.1661, 0.1668, 0.5637], ["Si", 0.3332, 0.5001, 0.563], ["Si", 0.5008, 0.8349, 0.5629], ["Si", 0.5005, 0.3339, 0.563], ["Si", 0.6671, 0.6679, 0.5629], ["Si", 0.8341, 0.0005, 0.5636], ["Si", 0.666, 0.1671, 0.5637], ["Si", 0.8337, 0.5002, 0.5632], ["Si", 0.0005, 0.8341, 0.5632], ["Si", 0.0008, 0.3341, 0.5632], ["C", 0.1667, 0.5, 0.549], ["C", 0.3333, 0.8333, 0.549], ["C", 0.1667, 1.0, 0.549], ["C", 0.3333, 0.3333, 0.549], ["C", 0.5, 0.6667, 0.549], ["C", 0.5, 0.1667, 0.549], ["C", 0.6667, 0.5, 0.549], ["C", 0.8333, 0.8333, 0.549], ["C", 0.6667, 1.0, 0.549], ["C", 0.8333, 0.3333, 0.549], ["C", 0.0, 0.6667, 0.549], ["C", 0.0, 0.1667, 0.549], ["Si", 0.1667, 0.5, 0.5061], ["Si", 0.3333, 0.8333, 0.5061], ["Si", 0.1667, 1.0, 0.5061], ["Si", 0.3333, 0.3333, 0.5061], ["Si", 0.5, 0.6667, 0.5061], ["Si", 0.5, 0.1667, 0.5061], ["Si", 0.6667, 0.5, 0.5061], ["Si", 0.8333, 0.8333, 0.5061], ["Si", 0.6667, 1.0, 0.5061], ["Si", 0.8333, 0.3333, 0.5061], ["Si", 0.0, 0.6667, 0.5061], ["Si", 0.0, 0.1667, 0.5061], ["C", 0.1667, 0.6667, 0.4919], ["C", 0.3333, 0.0, 0.4919], ["C", 0.1667, 0.1667, 0.4919], ["C", 0.3333, 0.5, 0.4919], ["C", 0.5, 0.8333, 0.4919], ["C", 0.5, 0.3333, 0.4919], ["C", 0.6667, 0.6667, 0.4919], ["C", 0.8333, 0.0, 0.4919], ["C", 0.6667, 0.1667, 0.4919], ["C", 0.8333, 0.5, 0.4919], ["C", 0.0, 0.8333, 0.4919], ["C", 0.0, 0.3333, 0.4919], ["Si", 0.1667, 0.6667, 0.4492], ["Si", 0.3333, 0.0, 0.4492], ["Si", 0.1667, 0.1667, 0.4492], ["Si", 0.3333, 0.5, 0.4492], ["Si", 0.5, 0.8333, 0.4492], ["Si", 0.5, 0.3333, 0.4492], ["Si", 0.6667, 0.6667, 0.4492], ["Si", 0.8333, 0.0, 0.4492], ["Si", 0.6667, 0.1667, 0.4492], ["Si", 0.8333, 0.5, 0.4492], ["Si", 0.0, 0.8333, 0.4492], ["Si", 0.0, 0.3333, 0.4492], ["C", 1.0, 0.5, 0.435], ["C", 0.1667, 0.8333, 0.435], ["C", 0.0, 0.0, 0.435], ["C", 0.1667, 0.3333, 0.435], ["C", 0.3333, 0.6667, 0.435], ["C", 0.3333, 0.1667, 0.435], ["C", 0.5, 0.5, 0.435], ["C", 0.6667, 0.8333, 0.435], ["C", 0.5, 1.0, 0.435], ["C", 0.6667, 0.3333, 0.435], ["C", 0.8333, 0.6667, 0.435], ["C", 0.8333, 0.1667, 0.435], ["Si", 1.0, 0.5, 0.3922], ["Si", 0.1667, 0.8333, 0.3922], ["Si", 0.0, 0.0, 0.3922], ["Si", 0.1667, 0.3333, 0.3922], ["Si", 0.3333, 0.6667, 0.3922], ["Si", 0.3333, 0.1667, 0.3922], ["Si", 0.5, 0.5, 0.3922], ["Si", 0.6667, 0.8333, 0.3922], ["Si", 0.5, 1.0, 0.3922], ["Si", 0.6667, 0.3333, 0.3922], ["Si", 0.8333, 0.6667, 0.3922], ["Si", 0.8333, 0.1667, 0.3922], ["C", 0.1667, 0.6667, 0.3779], ["C", 0.3333, 0.0, 0.3779], ["C", 0.1667, 0.1667, 0.3779], ["C", 0.3333, 0.5, 0.3779], ["C", 0.5, 0.8333, 0.3779], ["C", 0.5, 0.3333, 0.3779], ["C", 0.6667, 0.6667, 0.3779], ["C", 0.8333, 0.0, 0.3779], ["C", 0.6667, 0.1667, 0.3779], ["C", 0.8333, 0.5, 0.3779], ["C", 0.0, 0.8333, 0.3779], ["C", 0.0, 0.3333, 0.3779], ["H", 0.1667, 0.6667, 0.3537], ["H", 0.3333, 0.0, 0.3537], ["H", 0.1667, 0.1667, 0.3537], ["H", 0.3333, 0.5, 0.3537], ["H", 0.5, 0.8333, 0.3537], ["H", 0.5, 0.3333, 0.3537], ["H", 0.6667, 0.6667, 0.3537], ["H", 0.8333, 0.0, 0.3537], ["H", 0.6667, 0.1667, 0.3537], ["H", 0.8333, 0.5, 0.3537], ["H", 0.0, 0.8333, 0.3537], ["H", 0.0, 0.3333, 0.3537], ["Si", 0.996, 0.5003, 0.0017], ["Si", 0.1661, 0.8327, 0.0008], ["Si", 0.9989, 0.0022, 0.9999], ["Si", 0.1678, 0.3383, 0.998], ["Si", 0.3338, 0.6687, 0.0011], ["Si", 0.3352, 0.165, 0.9985], ["Si", 0.501, 0.5015, 0.9993], ["Si", 0.6632, 0.8328, 0.9982], ["Si", 0.4995, 0.999, 0.0003], ["Si", 0.6687, 0.3378, 0.0009], ["Si", 0.8359, 0.6726, 0.9978], ["Si", 0.8327, 0.1682, 0.0001], ["C", 0.1656, 0.6662, 0.0146], ["C", 0.3341, 0.0003, 0.0141], ["C", 0.1684, 0.1697, 0.0126], ["C", 0.3339, 0.5013, 0.0137], ["C", 0.4999, 0.8344, 0.0145], ["C", 0.4993, 0.3332, 0.0135], ["C", 0.6667, 0.6686, 0.0129], ["C", 0.8312, 0.9997, 0.0133], ["C", 0.6658, 0.1681, 0.0138], ["C", 0.8322, 0.5035, 0.0147], ["C", 0.0012, 0.8373, 0.014], ["C", 0.0003, 0.334, 0.0141], ["Si", 0.1665, 0.6666, 0.0573], ["Si", 0.3335, 0.0004, 0.057], ["Si", 0.1673, 0.1674, 0.0563], ["Si", 0.3333, 0.4999, 0.0567], ["Si", 0.5002, 0.8334, 0.0571], ["Si", 0.4996, 0.3333, 0.0567], ["Si", 0.6668, 0.6671, 0.0562], ["Si", 0.8329, 0.9994, 0.0566], ["Si", 0.6665, 0.1669, 0.0569], ["Si", 0.8328, 0.5008, 0.0571], ["Si", 0.9999, 0.834, 0.0568], ["Si", 0.0004, 0.3332, 0.0569], ["C", 0.1667, 0.5, 0.0711], ["C", 0.3333, 0.8333, 0.0711], ["C", 0.1667, 1.0, 0.0711], ["C", 0.3333, 0.3333, 0.0711], ["C", 0.5, 0.6667, 0.0711], ["C", 0.5, 0.1667, 0.0711], ["C", 0.6667, 0.5, 0.0711], ["C", 0.8333, 0.8333, 0.0711], ["C", 0.6667, 1.0, 0.0711], ["C", 0.8333, 0.3333, 0.0711], ["C", 0.0, 0.6667, 0.0711], ["C", 0.0, 0.1667, 0.0711], ["Si", 0.1667, 0.5, 0.1139], ["Si", 0.3333, 0.8333, 0.1139], ["Si", 0.1667, 1.0, 0.1139], ["Si", 0.3333, 0.3333, 0.1139], ["Si", 0.5, 0.6667, 0.1139], ["Si", 0.5, 0.1667, 0.1139], ["Si", 0.6667, 0.5, 0.1139], ["Si", 0.8333, 0.8333, 0.1139], ["Si", 0.6667, 1.0, 0.1139], ["Si", 0.8333, 0.3333, 0.1139], ["Si", 0.0, 0.6667, 0.1139], ["Si", 0.0, 0.1667, 0.1139], ["C", 0.1667, 0.6667, 0.1282], ["C", 0.3333, 0.0, 0.1282], ["C", 0.1667, 0.1667, 0.1282], ["C", 0.3333, 0.5, 0.1282], ["C", 0.5, 0.8333, 0.1282], ["C", 0.5, 0.3333, 0.1282], ["C", 0.6667, 0.6667, 0.1282], ["C", 0.8333, 0.0, 0.1282], ["C", 0.6667, 0.1667, 0.1282], ["C", 0.8333, 0.5, 0.1282], ["C", 0.0, 0.8333, 0.1282], ["C", 0.0, 0.3333, 0.1282], ["Si", 0.1667, 0.6667, 0.1709], ["Si", 0.3333, 0.0, 0.1709], ["Si", 0.1667, 0.1667, 0.1709], ["Si", 0.3333, 0.5, 0.1709], ["Si", 0.5, 0.8333, 0.1709], ["Si", 0.5, 0.3333, 0.1709], ["Si", 0.6667, 0.6667, 0.1709], ["Si", 0.8333, 0.0, 0.1709], ["Si", 0.6667, 0.1667, 0.1709], ["Si", 0.8333, 0.5, 0.1709], ["Si", 0.0, 0.8333, 0.1709], ["Si", 0.0, 0.3333, 0.1709], ["C", 1.0, 0.5, 0.185], ["C", 0.1667, 0.8333, 0.185], ["C", 0.0, 0.0, 0.185], ["C", 0.1667, 0.3333, 0.185], ["C", 0.3333, 0.6667, 0.185], ["C", 0.3333, 0.1667, 0.185], ["C", 0.5, 0.5, 0.185], ["C", 0.6667, 0.8333, 0.185], ["C", 0.5, 1.0, 0.185], ["C", 0.6667, 0.3333, 0.185], ["C", 0.8333, 0.6667, 0.185], ["C", 0.8333, 0.1667, 0.185], ["Si", 1.0, 0.5, 0.2279], ["Si", 0.1667, 0.8333, 0.2279], ["Si", 0.0, 0.0, 0.2279], ["Si", 0.1667, 0.3333, 0.2279], ["Si", 0.3333, 0.6667, 0.2279], ["Si", 0.3333, 0.1667, 0.2279], ["Si", 0.5, 0.5, 0.2279], ["Si", 0.6667, 0.8333, 0.2279], ["Si", 0.5, 1.0, 0.2279], ["Si", 0.6667, 0.3333, 0.2279], ["Si", 0.8333, 0.6667, 0.2279], ["Si", 0.8333, 0.1667, 0.2279], ["C", 0.1667, 0.6667, 0.2422], ["C", 0.3333, 0.0, 0.2422], ["C", 0.1667, 0.1667, 0.2422], ["C", 0.3333, 0.5, 0.2422], ["C", 0.5, 0.8333, 0.2422], ["C", 0.5, 0.3333, 0.2422], ["C", 0.6667, 0.6667, 0.2422], ["C", 0.8333, 0.0, 0.2422], ["C", 0.6667, 0.1667, 0.2422], ["C", 0.8333, 0.5, 0.2422], ["C", 0.0, 0.8333, 0.2422], ["C", 0.0, 0.3333, 0.2422], ["H", 0.1667, 0.6667, 0.2664], ["H", 0.3333, 0.0, 0.2664], ["H", 0.1667, 0.1667, 0.2664], ["H", 0.3333, 0.5, 0.2664], ["H", 0.5, 0.8333, 0.2664], ["H", 0.5, 0.3333, 0.2664], ["H", 0.6667, 0.6667, 0.2664], ["H", 0.8333, 0.0, 0.2664], ["H", 0.6667, 0.1667, 0.2664], ["H", 0.8333, 0.5, 0.2664], ["H", 0.0, 0.8333, 0.2664], ["H", 0.0, 0.3333, 0.2664], ["O", 0.9411, 0.3938, 0.7255], ["Zr", 0.9861, 0.817, 0.6877], ["Zr", 0.8597, 0.5077, 0.7492], ["Zr", 0.4849, 0.6584, 0.6875], ["O", 0.1514, 0.1594, 0.9113], ["Zr", 0.345, 0.9873, 0.8631], ["O", 0.4895, 0.4864, 0.9622], ["O", 0.8351, 0.1687, 0.963], ["O", 0.4827, 0.6738, 0.7609], ["O", 0.8452, 0.0682, 0.8976], ["O", 0.7188, 0.9424, 0.7614], ["O", 0.5737, 0.7828, 0.893], ["N", 0.2722, 0.6114, 0.7096], ["O", 0.8381, 0.1808, 0.6563], ["Zr", 0.1511, 0.528, 0.9355], ["O", 0.0595, 0.3515, 0.9033], ["O", 0.659, 0.8446, 0.6575], ["N", 0.3797, 0.9563, 0.7302], ["O", 0.6511, 0.3796, 0.7267], ["Zr", 0.7179, 0.1289, 0.8777], ["O", 0.9967, 0.2026, 0.7734], ["O", 0.7438, 0.2832, 0.9061], ["N", 0.3704, 0.4402, 0.8907], ["O", 0.3062, 0.8135, 0.7795], ["Zr", 0.8245, 0.5256, 0.9339], ["O", 0.8843, 0.0959, 0.7153], ["Zr", 0.6714, 0.5015, 0.6887], ["Zr", 0.5273, 0.4716, 0.7955], ["O", 0.5116, 0.2749, 0.7829], ["O", 0.0115, 0.5769, 0.9097], ["O", 0.281, 0.1563, 0.8531], ["N", 0.341, 0.1547, 0.9582], ["Zr", 0.3016, 0.2852, 0.6899], ["O", 0.4711, 0.2625, 0.9041], ["O", 0.9887, 0.499, 0.9644], ["O", 0.5319, 0.8506, 0.7082], ["Zr", 0.1152, 0.029, 0.822], ["Zr", 0.1756, 0.2893, 0.8714], ["O", 0.4935, 0.5533, 0.8368], ["N", 0.0027, 0.6057, 0.8375], ["O", 0.3419, 0.1858, 0.6564], ["Zr", 0.8094, 0.1765, 0.7514], ["O", 0.1602, 0.039, 0.7785], ["Zr", 0.1995, 0.6903, 0.8177], ["Zr", 0.0154, 0.335, 0.8104], ["O", 0.1691, 0.8386, 0.6577], ["N", 0.2825, 0.1465, 0.7235], ["Zr", 0.0863, 0.4394, 0.6917], ["O", 0.866, 0.6114, 0.7096], ["Zr", 0.4057, 0.6401, 0.8687], ["Zr", 0.6651, 0.2607, 0.812], ["Zr", 0.972, 0.162, 0.9334], ["O", 0.5105, 0.5159, 0.6558], ["Zr", 0.3472, 0.3397, 0.934], ["Zr", 0.4952, 0.8799, 0.756], ["Zr", 0.1587, 0.9776, 0.9372], ["O", 0.6427, 0.8331, 0.9614], ["Zr", 0.5552, 0.4305, 0.871], ["N", 0.9751, 0.8968, 0.7324], ["Zr", 0.4933, 0.1793, 0.7409], ["N", 0.8463, 0.2757, 0.8439], ["O", 0.5514, 0.1146, 0.8471], ["O", 0.2223, 0.9327, 0.8996], ["O", 0.7183, 0.5443, 0.896], ["O", 0.1615, 0.521, 0.7859], ["O", 0.3279, 0.377, 0.7762], ["O", 0.3077, 0.6711, 0.9076], ["N", 0.8467, 0.6775, 0.9599], ["O", 0.2087, 0.9005, 0.8283], ["O", 0.8314, 0.6699, 0.6564], ["Zr", 0.3225, 0.8315, 0.6903], ["O", 0.0035, 0.0138, 0.9615], ["O", 0.518, 0.006, 0.9037], ["O", 0.6675, 0.3614, 0.6578], ["N", 0.6674, 0.4451, 0.8295], ["O", 0.6739, 0.3411, 0.9627], ["O", 0.9208, 0.852, 0.8253], ["O", 0.0122, 0.6862, 0.776], ["O", 0.5009, 0.9961, 0.9624], ["O", 0.0166, 0.5078, 0.657], ["O", 0.3524, 0.6867, 0.6555], ["O", 0.4581, 0.4678, 0.7091], ["O", 0.3322, 0.6731, 0.9635], ["Zr", 0.8651, 0.6512, 0.8145], ["Zr", 0.174, 0.8769, 0.7522], ["N", 0.1677, 0.4762, 0.8485], ["O", 0.1285, 0.7758, 0.7116], ["O", 0.595, 0.0911, 0.7744], ["O", 0.1624, 0.3231, 0.7195], ["Zr", 0.7572, 0.7833, 0.7468], ["Zr", 0.9822, 0.4645, 0.8703], ["Zr", 0.5458, 0.172, 0.9334], ["O", 0.6597, 0.1408, 0.7175], ["O", 0.0018, 0.9815, 0.6593], ["O", 0.1708, 0.8359, 0.9638], ["N", 0.8416, 0.3497, 0.7824], ["Zr", 0.283, 0.5053, 0.7525], ["O", 0.4982, 0.9923, 0.6594], ["O", 0.3622, 0.7948, 0.8489], ["O", 0.6903, 0.7113, 0.705], ["Zr", 0.498, 0.8242, 0.9309], ["Zr", 0.0854, 0.1197, 0.7424], ["Zr", 0.7134, 0.0345, 0.6867], ["N", 0.1693, 0.3491, 0.958], ["N", 0.7261, 0.6092, 0.7739], ["O", 0.1734, 0.3441, 0.659], ["O", 0.0643, 0.1877, 0.8321]]}, "structure_after_r2scan": {"lattice_angstrom": [[9.228, 5.328, 0.0], [-9.228, 5.328, 0.0], [0.0, 0.0, 44.195]], "sites_fractional": [["Si", 0.0023, 0.5016, 0.6202], ["Si", 0.1669, 0.834, 0.6202], ["Si", 0.0008, 0.9966, 0.6226], ["Si", 0.1667, 0.3333, 0.6206], ["Si", 0.3364, 0.6703, 0.6184], ["Si", 0.3361, 0.169, 0.6199], ["Si", 0.5025, 0.5021, 0.6183], ["Si", 0.6658, 0.8345, 0.6203], ["Si", 0.4989, 0.9983, 0.6219], ["Si", 0.6672, 0.3356, 0.6206], ["Si", 0.8322, 0.6655, 0.6192], ["Si", 0.8352, 0.1696, 0.6204], ["C", 0.168, 0.6684, 0.6058], ["C", 0.3343, 0.0006, 0.6067], ["C", 0.1658, 0.1656, 0.6071], ["C", 0.3332, 0.5, 0.606], ["C", 0.5018, 0.836, 0.6052], ["C", 0.5015, 0.3348, 0.6053], ["C", 0.668, 0.6693, 0.6054], ["C", 0.8356, 0.001, 0.6074], ["C", 0.6658, 0.1668, 0.6073], ["C", 0.8348, 0.5001, 0.606], ["C", 0.0001, 0.8326, 0.6062], ["C", 0.0016, 0.3345, 0.6061], ["Si", 0.1667, 0.6671, 0.5631], ["Si", 0.3338, 0.9999, 0.5636], ["Si", 0.1659, 0.1661, 0.5637], ["Si", 0.333, 0.4996, 0.5631], ["Si", 0.5006, 0.8344, 0.563], ["Si", 0.5004, 0.3334, 0.563], ["Si", 0.667, 0.6675, 0.5629], ["Si", 0.834, 1.0, 0.5639], ["Si", 0.666, 0.1663, 0.5638], ["Si", 0.8336, 0.4998, 0.5632], ["Si", 0.0, 0.8334, 0.5634], ["Si", 0.0002, 0.3333, 0.5633], ["C", 0.1667, 0.5, 0.549], ["C", 0.3333, 0.8333, 0.549], ["C", 0.1667, 1.0, 0.549], ["C", 0.3333, 0.3333, 0.549], ["C", 0.5, 0.6667, 0.549], ["C", 0.5, 0.1667, 0.549], ["C", 0.6667, 0.5, 0.549], ["C", 0.8333, 0.8333, 0.549], ["C", 0.6667, 1.0, 0.549], ["C", 0.8333, 0.3333, 0.549], ["C", 0.0, 0.6667, 0.549], ["C", 0.0, 0.1667, 0.549], ["Si", 0.1667, 0.5, 0.5061], ["Si", 0.3333, 0.8333, 0.5061], ["Si", 0.1667, 1.0, 0.5061], ["Si", 0.3333, 0.3333, 0.5061], ["Si", 0.5, 0.6667, 0.5061], ["Si", 0.5, 0.1667, 0.5061], ["Si", 0.6667, 0.5, 0.5061], ["Si", 0.8333, 0.8333, 0.5061], ["Si", 0.6667, 1.0, 0.5061], ["Si", 0.8333, 0.3333, 0.5061], ["Si", 0.0, 0.6667, 0.5061], ["Si", 0.0, 0.1667, 0.5061], ["C", 0.1667, 0.6667, 0.4919], ["C", 0.3333, 0.0, 0.4919], ["C", 0.1667, 0.1667, 0.4919], ["C", 0.3333, 0.5, 0.4919], ["C", 0.5, 0.8333, 0.4919], ["C", 0.5, 0.3333, 0.4919], ["C", 0.6667, 0.6667, 0.4919], ["C", 0.8333, 0.0, 0.4919], ["C", 0.6667, 0.1667, 0.4919], ["C", 0.8333, 0.5, 0.4919], ["C", 0.0, 0.8333, 0.4919], ["C", 0.0, 0.3333, 0.4919], ["Si", 0.1667, 0.6667, 0.4492], ["Si", 0.3333, 0.0, 0.4492], ["Si", 0.1667, 0.1667, 0.4492], ["Si", 0.3333, 0.5, 0.4492], ["Si", 0.5, 0.8333, 0.4492], ["Si", 0.5, 0.3333, 0.4492], ["Si", 0.6667, 0.6667, 0.4492], ["Si", 0.8333, 0.0, 0.4492], ["Si", 0.6667, 0.1667, 0.4492], ["Si", 0.8333, 0.5, 0.4492], ["Si", 0.0, 0.8333, 0.4492], ["Si", 0.0, 0.3333, 0.4492], ["C", 1.0, 0.5, 0.435], ["C", 0.1667, 0.8333, 0.435], ["C", 0.0, 0.0, 0.435], ["C", 0.1667, 0.3333, 0.435], ["C", 0.3333, 0.6667, 0.435], ["C", 0.3333, 0.1667, 0.435], ["C", 0.5, 0.5, 0.435], ["C", 0.6667, 0.8333, 0.435], ["C", 0.5, 1.0, 0.435], ["C", 0.6667, 0.3333, 0.435], ["C", 0.8333, 0.6667, 0.435], ["C", 0.8333, 0.1667, 0.435], ["Si", 1.0, 0.5, 0.3922], ["Si", 0.1667, 0.8333, 0.3922], ["Si", 0.0, 0.0, 0.3922], ["Si", 0.1667, 0.3333, 0.3922], ["Si", 0.3333, 0.6667, 0.3922], ["Si", 0.3333, 0.1667, 0.3922], ["Si", 0.5, 0.5, 0.3922], ["Si", 0.6667, 0.8333, 0.3922], ["Si", 0.5, 1.0, 0.3922], ["Si", 0.6667, 0.3333, 0.3922], ["Si", 0.8333, 0.6667, 0.3922], ["Si", 0.8333, 0.1667, 0.3922], ["C", 0.1667, 0.6667, 0.3779], ["C", 0.3333, 0.0, 0.3779], ["C", 0.1667, 0.1667, 0.3779], ["C", 0.3333, 0.5, 0.3779], ["C", 0.5, 0.8333, 0.3779], ["C", 0.5, 0.3333, 0.3779], ["C", 0.6667, 0.6667, 0.3779], ["C", 0.8333, 0.0, 0.3779], ["C", 0.6667, 0.1667, 0.3779], ["C", 0.8333, 0.5, 0.3779], ["C", 0.0, 0.8333, 0.3779], ["C", 0.0, 0.3333, 0.3779], ["H", 0.1667, 0.6667, 0.3537], ["H", 0.3333, 0.0, 0.3537], ["H", 0.1667, 0.1667, 0.3537], ["H", 0.3333, 0.5, 0.3537], ["H", 0.5, 0.8333, 0.3537], ["H", 0.5, 0.3333, 0.3537], ["H", 0.6667, 0.6667, 0.3537], ["H", 0.8333, 0.0, 0.3537], ["H", 0.6667, 0.1667, 0.3537], ["H", 0.8333, 0.5, 0.3537], ["H", 0.0, 0.8333, 0.3537], ["H", 0.0, 0.3333, 0.3537], ["Si", 0.9956, 0.4976, 0.0018], ["Si", 0.1653, 0.8302, 0.0013], ["Si", 0.9977, 0.9987, 0.0002], ["Si", 0.1662, 0.3345, 0.9981], ["Si", 0.3314, 0.6654, 0.0011], ["Si", 0.3339, 0.1615, 0.9986], ["Si", 0.4989, 0.498, 0.9992], ["Si", 0.6612, 0.8294, 0.9982], ["Si", 0.4982, 0.9957, 0.0005], ["Si", 0.6674, 0.3343, 0.0007], ["Si", 0.8348, 0.6693, 0.9978], ["Si", 0.8314, 0.1653, 0.0003], ["C", 0.1643, 0.6638, 0.0149], ["C", 0.3333, 0.9976, 0.0144], ["C", 0.1673, 0.1667, 0.0127], ["C", 0.3327, 0.4988, 0.0138], ["C", 0.4983, 0.8313, 0.0145], ["C", 0.4987, 0.3309, 0.0134], ["C", 0.6654, 0.6656, 0.0127], ["C", 0.8299, 0.9968, 0.0133], ["C", 0.6649, 0.1654, 0.0138], ["C", 0.8311, 0.5004, 0.0145], ["C", 0.9997, 0.8341, 0.0142], ["C", 0.9991, 0.3315, 0.0142], ["Si", 0.1663, 0.6662, 0.0573], ["Si", 0.3334, 1.0, 0.057], ["Si", 0.1671, 0.1669, 0.0562], ["Si", 0.3331, 0.4995, 0.0566], ["Si", 0.4998, 0.8328, 0.057], ["Si", 0.4995, 0.3327, 0.0566], ["Si", 0.6665, 0.6666, 0.0561], ["Si", 0.8324, 0.9988, 0.0565], ["Si", 0.6663, 0.1665, 0.0569], ["Si", 0.8326, 0.5003, 0.057], ["Si", 0.9995, 0.8334, 0.0568], ["Si", 0.0002, 0.3328, 0.0569], ["C", 0.1667, 0.5, 0.0711], ["C", 0.3333, 0.8333, 0.0711], ["C", 0.1667, 1.0, 0.0711], ["C", 0.3333, 0.3333, 0.0711], ["C", 0.5, 0.6667, 0.0711], ["C", 0.5, 0.1667, 0.0711], ["C", 0.6667, 0.5, 0.0711], ["C", 0.8333, 0.8333, 0.0711], ["C", 0.6667, 1.0, 0.0711], ["C", 0.8333, 0.3333, 0.0711], ["C", 0.0, 0.6667, 0.0711], ["C", 0.0, 0.1667, 0.0711], ["Si", 0.1667, 0.5, 0.1139], ["Si", 0.3333, 0.8333, 0.1139], ["Si", 0.1667, 1.0, 0.1139], ["Si", 0.3333, 0.3333, 0.1139], ["Si", 0.5, 0.6667, 0.1139], ["Si", 0.5, 0.1667, 0.1139], ["Si", 0.6667, 0.5, 0.1139], ["Si", 0.8333, 0.8333, 0.1139], ["Si", 0.6667, 1.0, 0.1139], ["Si", 0.8333, 0.3333, 0.1139], ["Si", 0.0, 0.6667, 0.1139], ["Si", 0.0, 0.1667, 0.1139], ["C", 0.1667, 0.6667, 0.1282], ["C", 0.3333, 0.0, 0.1282], ["C", 0.1667, 0.1667, 0.1282], ["C", 0.3333, 0.5, 0.1282], ["C", 0.5, 0.8333, 0.1282], ["C", 0.5, 0.3333, 0.1282], ["C", 0.6667, 0.6667, 0.1282], ["C", 0.8333, 0.0, 0.1282], ["C", 0.6667, 0.1667, 0.1282], ["C", 0.8333, 0.5, 0.1282], ["C", 0.0, 0.8333, 0.1282], ["C", 0.0, 0.3333, 0.1282], ["Si", 0.1667, 0.6667, 0.1709], ["Si", 0.3333, 0.0, 0.1709], ["Si", 0.1667, 0.1667, 0.1709], ["Si", 0.3333, 0.5, 0.1709], ["Si", 0.5, 0.8333, 0.1709], ["Si", 0.5, 0.3333, 0.1709], ["Si", 0.6667, 0.6667, 0.1709], ["Si", 0.8333, 0.0, 0.1709], ["Si", 0.6667, 0.1667, 0.1709], ["Si", 0.8333, 0.5, 0.1709], ["Si", 0.0, 0.8333, 0.1709], ["Si", 0.0, 0.3333, 0.1709], ["C", 1.0, 0.5, 0.185], ["C", 0.1667, 0.8333, 0.185], ["C", 0.0, 0.0, 0.185], ["C", 0.1667, 0.3333, 0.185], ["C", 0.3333, 0.6667, 0.185], ["C", 0.3333, 0.1667, 0.185], ["C", 0.5, 0.5, 0.185], ["C", 0.6667, 0.8333, 0.185], ["C", 0.5, 1.0, 0.185], ["C", 0.6667, 0.3333, 0.185], ["C", 0.8333, 0.6667, 0.185], ["C", 0.8333, 0.1667, 0.185], ["Si", 1.0, 0.5, 0.2279], ["Si", 0.1667, 0.8333, 0.2279], ["Si", 0.0, 0.0, 0.2279], ["Si", 0.1667, 0.3333, 0.2279], ["Si", 0.3333, 0.6667, 0.2279], ["Si", 0.3333, 0.1667, 0.2279], ["Si", 0.5, 0.5, 0.2279], ["Si", 0.6667, 0.8333, 0.2279], ["Si", 0.5, 1.0, 0.2279], ["Si", 0.6667, 0.3333, 0.2279], ["Si", 0.8333, 0.6667, 0.2279], ["Si", 0.8333, 0.1667, 0.2279], ["C", 0.1667, 0.6667, 0.2422], ["C", 0.3333, 0.0, 0.2422], ["C", 0.1667, 0.1667, 0.2422], ["C", 0.3333, 0.5, 0.2422], ["C", 0.5, 0.8333, 0.2422], ["C", 0.5, 0.3333, 0.2422], ["C", 0.6667, 0.6667, 0.2422], ["C", 0.8333, 0.0, 0.2422], ["C", 0.6667, 0.1667, 0.2422], ["C", 0.8333, 0.5, 0.2422], ["C", 0.0, 0.8333, 0.2422], ["C", 0.0, 0.3333, 0.2422], ["H", 0.1667, 0.6667, 0.2664], ["H", 0.3333, 0.0, 0.2664], ["H", 0.1667, 0.1667, 0.2664], ["H", 0.3333, 0.5, 0.2664], ["H", 0.5, 0.8333, 0.2664], ["H", 0.5, 0.3333, 0.2664], ["H", 0.6667, 0.6667, 0.2664], ["H", 0.8333, 0.0, 0.2664], ["H", 0.6667, 0.1667, 0.2664], ["H", 0.8333, 0.5, 0.2664], ["H", 0.0, 0.8333, 0.2664], ["H", 0.0, 0.3333, 0.2664], ["O", 0.9203, 0.3673, 0.7252], ["Zr", 0.9763, 0.8028, 0.6875], ["Zr", 0.8384, 0.4798, 0.7485], ["Zr", 0.4679, 0.6373, 0.6875], ["O", 0.1471, 0.1476, 0.9118], ["Zr", 0.3272, 0.9622, 0.8623], ["O", 0.4851, 0.4799, 0.9621], ["O", 0.8332, 0.1641, 0.9632], ["O", 0.4645, 0.6481, 0.7601], ["O", 0.8426, 0.053, 0.8981], ["O", 0.6994, 0.9155, 0.7624], ["O", 0.5682, 0.7797, 0.8915], ["N", 0.2528, 0.5865, 0.709], ["O", 0.8364, 0.1738, 0.6576], ["Zr", 0.1466, 0.5166, 0.9352], ["O", 0.0529, 0.3363, 0.9036], ["O", 0.6545, 0.8352, 0.6576], ["N", 0.3612, 0.9314, 0.7311], ["O", 0.6291, 0.3567, 0.7256], ["Zr", 0.703, 0.095, 0.8773], ["O", 0.9772, 0.1733, 0.7741], ["O", 0.7377, 0.2603, 0.9045], ["N", 0.3637, 0.4248, 0.8901], ["O", 0.288, 0.7871, 0.7802], ["Zr", 0.8232, 0.5204, 0.9342], ["O", 0.8623, 0.0678, 0.7158], ["Zr", 0.6593, 0.4847, 0.6879], ["Zr", 0.5099, 0.4473, 0.7958], ["O", 0.4954, 0.2506, 0.7829], ["O", 0.0048, 0.5588, 0.9089], ["O", 0.2638, 0.124, 0.8532], ["N", 0.3386, 0.1488, 0.9584], ["Zr", 0.2792, 0.2587, 0.6897], ["O", 0.4701, 0.2559, 0.9047], ["O", 0.9891, 0.4957, 0.9646], ["O", 0.5155, 0.8303, 0.7081], ["Zr", 0.0935, 0.9992, 0.8226], ["Zr", 0.1672, 0.2724, 0.8715], ["O", 0.487, 0.5393, 0.8369], ["N", 0.9798, 0.569, 0.8367], ["O", 0.3437, 0.1807, 0.6565], ["Zr", 0.7896, 0.1481, 0.7518], ["O", 0.1393, 0.0087, 0.7791], ["Zr", 0.1797, 0.6592, 0.8178], ["Zr", 0.9995, 0.3086, 0.8103], ["O", 0.1638, 0.8305, 0.6578], ["N", 0.2636, 0.1222, 0.7239], ["Zr", 0.0635, 0.4129, 0.6909], ["O", 0.8508, 0.5917, 0.7099], ["Zr", 0.3994, 0.6265, 0.8681], ["Zr", 0.6465, 0.231, 0.812], ["Zr", 0.9663, 0.1501, 0.9338], ["O", 0.5097, 0.5106, 0.6556], ["Zr", 0.3437, 0.3303, 0.9343], ["Zr", 0.4763, 0.855, 0.7565], ["Zr", 0.1549, 0.9696, 0.9371], ["O", 0.6395, 0.8268, 0.9613], ["Zr", 0.5518, 0.4193, 0.8713], ["N", 0.9567, 0.8714, 0.7326], ["Zr", 0.4753, 0.1561, 0.7409], ["N", 0.8298, 0.2441, 0.8436], ["O", 0.5354, 0.0836, 0.8467], ["O", 0.2162, 0.9158, 0.9004], ["O", 0.7182, 0.5338, 0.8956], ["O", 0.1459, 0.4933, 0.7856], ["O", 0.3105, 0.3521, 0.7764], ["O", 0.3059, 0.6552, 0.9078], ["N", 0.8468, 0.6727, 0.9598], ["O", 0.1816, 0.866, 0.8294], ["O", 0.8247, 0.6604, 0.6565], ["Zr", 0.3065, 0.8102, 0.6901], ["O", 0.0005, 0.0057, 0.962], ["O", 0.5086, 0.9914, 0.9046], ["O", 0.6654, 0.3512, 0.6574], ["N", 0.65, 0.419, 0.8293], ["O", 0.6732, 0.3356, 0.9624], ["O", 0.8984, 0.8221, 0.8254], ["O", 0.9928, 0.6564, 0.7755], ["O", 0.5006, 0.9913, 0.9627], ["O", 0.0123, 0.5017, 0.6571], ["O", 0.3465, 0.6792, 0.6555], ["O", 0.4321, 0.4429, 0.7083], ["O", 0.3255, 0.6666, 0.9636], ["Zr", 0.8478, 0.624, 0.8141], ["Zr", 0.1549, 0.8495, 0.7526], ["N", 0.1536, 0.454, 0.8485], ["O", 0.1136, 0.7551, 0.7114], ["O", 0.5769, 0.0647, 0.7753], ["O", 0.1386, 0.2943, 0.7192], ["Zr", 0.7381, 0.7581, 0.747], ["Zr", 0.9608, 0.4336, 0.8707], ["Zr", 0.5461, 0.1632, 0.933], ["O", 0.6406, 0.1173, 0.7184], ["O", 0.0038, 0.9769, 0.6598], ["O", 0.1695, 0.8332, 0.9644], ["N", 0.8233, 0.3228, 0.7824], ["Zr", 0.2659, 0.4783, 0.7516], ["O", 0.4946, 0.9838, 0.6595], ["O", 0.3471, 0.7699, 0.8479], ["O", 0.6696, 0.686, 0.7055], ["Zr", 0.4924, 0.8132, 0.931], ["Zr", 0.0668, 0.0933, 0.7429], ["Zr", 0.6963, 0.0177, 0.6858], ["N", 0.165, 0.3402, 0.9582], ["N", 0.7082, 0.5833, 0.7742], ["O", 0.1665, 0.3339, 0.6587], ["O", 0.0538, 0.1655, 0.8326]]}, "definitions": "The barrier for holes is the channel's valence edge less the insulator's, and that for electrons is the insulator's conduction edge less the channel's. By our own rule, the glass's valence edge passes over one filled level for every 20 anions, which in oxides usually puts it 0.2 to 0.7 eV under the highest, and with nitrogen can put it further. Its conduction edge passes over up to as many empty levels that are spread over fewer than ten atoms.", "run_times": ["r²SCAN and HSE06 on the channel's crystal (8 atoms): 8 s on 16 vCPUs (Intel Xeon).", "melt, quench and vibrations of the glass with PET-MAD, 6 runs (101 atoms): 2,112 to 2,162 s each on 4 vCPUs (AMD EPYC).", "r²SCAN relaxation of the glass in the DFT code, 6 runs (101 atoms): 88 to 740 s each on 16 vCPUs (AMD EPYC).", "levels of the glass in the DFT code, once with HSE06 and twice with dielectric-dependent PBE0, 6 runs (101 atoms): 194 to 850 s each on 16 vCPUs (AMD EPYC, Intel Xeon).", "melt and quench of the insulator on the channel with PET-MAD, 10 runs (275 atoms): 688 to 2,676 s each on 16 vCPUs (AMD EPYC, Intel Xeon).", "r²SCAN relaxation of the stack in the DFT code, 10 runs (371 atoms): 179 to 554 s each on 16 vCPUs (AMD EPYC, Intel Xeon)."]}